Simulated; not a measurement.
{"formula": "CuPd5Se8", "space_group": "F-43m", "property": "Bader charges", "method": {"name": "r²SCAN, with Bader's analysis of the density", "program": "our DFT code", "known_error": "In our tests on over 100 crystals, our DFT code's and VASP's mean charges of an element differed by 0.01 e in the median, and by about 0.3 e at most, in perchlorates, where our DFT code's match a calculation with all the electrons."}, "notes": ["Sites are numbered by element in the order of the structure's list, and are given only where an element's atoms differ by 0.05 e or more.", "A Bader charge is not an oxidation state: in a salt it's usually smaller, and in an alloy it also counts how the atoms share the space.", "Our own script averages the atoms' charges, and gives any maximum of the density on a bond between two like atoms of a non-metal or metalloid to those atoms.", "Electrons between the atoms, as in an electride, count as an atom's unless the density has a maximum there."], "values": {"mean_charges_e": {"Cu": 0.46, "Pd": 0.28, "Se": -0.23}, "charges_of_unlike_sites_e": {"Pd1": 0.12, "Pd2": 0.32, "Se1": -0.15, "Se2": -0.31}, "mean_basin_volumes_Å3": {"Cu": 15.7, "Pd": 17.0, "Se": 23.6}}, "structure": {"cell": {"a": 10.505}, "sites": [["Cu", "4a", 0, 0, 0], ["Pd", "4c", 0.25, 0.25, 0.25], ["Pd", "16e", 0.6249, 0.6249, 0.6249], ["Se", "16e", 0.3855, 0.3855, 0.3855], ["Se", "16e", 0.8673, 0.8673, 0.8673]], "relaxed_in": "r²SCAN", "starting_structure": "a calculated one from the Alexandria database"}, "ground_state": {"method": "r²SCAN", "program": "our DFT code", "energy_above_hull_meV_per_atom": 21, "magnetic_order": "none"}, "run_times": {"this_property": ["Our DFT code, r²SCAN single point with Bader charges (14 atoms, 7×7×7 k-mesh): 50 s on 4 vCPUs (AMD EPYC)."]}}